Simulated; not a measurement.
{"title": "The binding of V–O pairs in Nb", "host": {"structure": "body-centred cubic", "space_group": "Im-3m (229)", "sites_in_the_supercell": 108, "its_shortest_side_Å": 14.0}, "method": "Plane-wave PAW DFT in VASP 6.6.1, at 0 K and with no zero-point energy, in one periodic supercell of the ideal crystal. The learned potential PET-MAD proposed starts, and r²SCAN relaxed them. PBEsol and RPBE are single points on those structures, scaled to each one's own volume, and might themselves prefer others. All three share r²SCAN's corrections for a denser k-mesh and for elastic images. Relaxations were at a fixed lattice, at 420 eV on a 2×2×2 Γ-centred mesh. The pairs' began shaken, and any symmetry that they nearly ended with was then made exact. The guests' values are from final single points at 500 eV, on a 3×3×3 Γ-centred mesh, with Gaussian smearing of 0.2 eV extrapolated to none. The denser mesh is 5×5×5 Γ-centred, with r²SCAN's density held, so VASP warns of its stress and forces, which aren't used. The potential relaxed 37 placings of the pair, and r²SCAN 3 of those: the nearest few, and the potential's lowest. So a lower form, or a bound one further apart, can have been missed. Sites are compared without the correction for images, with a replaced atom going to the bulk. Alone, V was first relaxed without spin, and then given a starting moment in the final point. The pairs were relaxed with spin, from one set of starting moments. A run with spin began with a few cycles of PBEsol+U, which aren't meant to converge, so that its moments started full. No value has a U.", "definitions": "A binding energy is the total energy of the two lone guests' cells, less that of the pair's cell and the perfect one, so it's positive where they attract. It's corrected for each cell's elastic energy with its periodic images, by point dipoles in an anisotropic continuum, from r²SCAN's stresses and stiffness in all three methods. Each guest is on the site that r²SCAN found lowest for it alone, of those listed as tried, and may shift in a pair. Only the lowest place of each sort is given, and another, such as a second kind of void, can lie within 0.03 eV. The host lacks only the atoms that the guests replace. No further vacancy, antisite or third guest takes part, and nothing precipitates, though any of those may lie far lower. Spins are collinear, with no spin–orbit coupling. A relaxation volume is that by which the free crystal would swell, and a moment is that in the atom's own sphere. A guest's neighbours are the host's atoms up to 0.35 Å beyond its nearest. A lone guest's offset of under 0.1 Å from its site may only be left from a shaken start.", "lab_check": "Pairs of a substitutional and an interstitial guest missed our mark against measurements. For O with Ti, V and Ta in Nb, r²SCAN binds too weakly by 0.19, 0.14 and 0.24 eV (27, 25 and 80%), so its mean error is 37% of their mean binding, where the mark was 30%. The signs and the order are right. Those measurements (Lauf and Altstetter, Acta Metall. 27, 1979) rest on a model of trapping in alloys of a few per cent. No other host, and no interstitial but O, was checked.", "known_errors": "The cell's size is probably the largest error. Going from 108 to 256 atoms moved r²SCAN's binding energy of the closest pair by 0.004 eV (2%) for Al–Al in Cu and 0.005 (10%) for Cu–Cu in Al, but by 0.08 (48%) for Ti–O in Al, whose greatest fell by 0.06 (60%). So one of under about 0.1 eV may be the cell's, even where the methods agree. Relaxing at the coarser settings can leave 0.02 eV, which is 20% of a weak binding of 0.1 eV. In five cases, denser meshes moved r²SCAN's by up to 0.024 eV (at most 14% of a case's largest), and the other two methods', with the shared correction, by up to 0.04 (at most 42%). In two, a higher cutoff with harder datasets moved them by up to 0.008 eV (5%). Those tests moved a lone guest's relaxation volume by up to 1.3 Å³ (20%). A harder search with the same potential, from another seed, found no lower pair in 6 of 6 cases. All these tests were in Al or Cu, but for one of the self-consistent mesh in Mo. Halving the smearing moves a binding energy by 0.005 eV on average (5% of a weak one), and by up to 0.025. No second code has repeated these values.", "host's_volume_per_atom_Å³": {"r²SCAN": 17.99, "PBEsol": 17.48, "RPBE": 18.41}, "lone_guests_in_r²SCAN": {"V": {"site": "in place of Nb", "neighbours_Å": "8 Nb at 2.81", "off_its_site_Å": 0.0, "Bader_charge": 0.26, "moment_μB": 1.45, "relaxation_volume_Å³": -3.5, "principal_elastic_dipoles_eV": [-3.8, -3.8, -3.8]}, "O": {"site": "between the sites", "other_sites_tried_eV_above_it": {"off-centre in a vacancy of Nb": 2.06}, "neighbours_Å": "2 Nb at 2.05, 4 Nb at 2.26", "Bader_charge": -1.38, "relaxation_volume_Å³": 6.9, "principal_elastic_dipoles_eV": [5.2, 5.2, 12.2]}}, "pairs": [{"distance_Å": 1.92, "binding_energy_eV": {"r²SCAN": 0.412, "PBEsol": 0.53, "RPBE": 0.462}, "of_which_the_corrections_eV": {"for_images": -0.024, "to_the_densest_mesh": -0.009}, "r²SCAN": {"shared_neighbours": 4, "change_in_relaxation_volume_Å³": -2.1, "host's_largest_move_Å": 0.34, "V": {"neighbours_Å": "4 Nb at 2.67, 1 Nb at 2.99, 4 Nb at 3.01", "off_its_site_Å": 0.38, "Bader_charge": 0.32, "moment_μB": 0.08}, "O": {"neighbours_Å": "1 Nb at 2.10, 4 Nb at 2.25", "Bader_charge": -1.38, "moment_μB": 0.0}}}, {"distance_Å": 2.19, "binding_energy_eV": {"r²SCAN": -0.155, "PBEsol": -0.121, "RPBE": -0.116}, "of_which_the_corrections_eV": {"for_images": -0.013, "to_the_densest_mesh": 0.002}, "r²SCAN": {"shared_neighbours": 4, "change_in_relaxation_volume_Å³": 0.1, "host's_largest_move_Å": 0.4, "V": {"neighbours_Å": "4 Nb at 2.86, 2 Nb at 2.89, 2 Nb at 3.01, 2 Nb at 3.14", "off_its_site_Å": 0.1, "Bader_charge": 0.38, "moment_μB": 1.44}, "O": {"neighbours_Å": "2 Nb at 2.05, 2 Nb at 2.24, 1 Nb at 2.28", "Bader_charge": -1.38, "moment_μB": -0.01}}}, {"distance_Å": 3.69, "binding_energy_eV": {"r²SCAN": -0.054, "PBEsol": -0.043, "RPBE": -0.042}, "of_which_the_corrections_eV": {"for_images": -0.017, "to_the_densest_mesh": 0.001}, "r²SCAN": {"shared_neighbours": 2, "change_in_relaxation_volume_Å³": 0.0, "host's_largest_move_Å": 0.4, "V": {"neighbours_Å": "2 Nb at 2.81, 2 Nb at 2.83, 2 Nb at 2.85, 2 Nb at 2.86", "off_its_site_Å": 0.03, "Bader_charge": 0.27, "moment_μB": 1.44}, "O": {"neighbours_Å": "2 Nb at 2.05, 4 Nb at 2.26", "Bader_charge": -1.38, "moment_μB": 0.0}}}], "greatest_binding_energy_of_these_eV": {"r²SCAN": 0.412, "PBEsol": 0.53, "RPBE": 0.462}, "the_methods'_agreement": {"the_closest_form": "attracts in r²SCAN, PBEsol and RPBE", "each_method's_lowest_form": "attracts in r²SCAN, PBEsol and RPBE", "methods_that_prefer_another_form_than_r²SCAN's_by_over_0.02_eV": "none"}, "pairing_constant": {"about": "The number of pairs over the product of the lone guests' numbers, all three counted per host atom, in a dilute solution at equilibrium. It's summed over the listed forms that bind, each by its number of orientations, and has no vibrational or magnetic entropy, so it's good only to an order of magnitude at best. It's less sure where a lone guest rattles on its site, as F does in Cu, whose 24 orientations could as well count as one. The guests may not move fast enough to reach it.", "log10_at_100_°C": {"r²SCAN": 5.9, "PBEsol": 7.5, "RPBE": 6.5}, "log10_at_400_°C": {"r²SCAN": 3.4, "PBEsol": 4.3, "RPBE": 3.8}}, "atoms_near_r²SCAN's_lowest_pair_Å": "V 0.00 0.00 0.00; O 0.00 1.92 0.00; Nb 0.00 4.02 0.00; Nb 1.59 2.00 -1.59; Nb -1.59 2.00 1.59; Nb 1.59 2.00 1.59; Nb -1.59 2.00 -1.59; Nb 1.64 -1.32 1.64; Nb -1.64 -1.32 -1.64; Nb 1.64 -1.32 -1.64; Nb -1.64 -1.32 1.64; Nb 0.00 -2.99 0.00; Nb 3.28 0.34 0.00; Nb 0.00 0.34 3.28; Nb 0.00 0.34 -3.28; Nb -3.28 0.34 0.00", "doubts": ["Some of these results are doubtful; see the notes after them."], "notes_on_the_results": {"doubts": ["The methods' moments differ by over 1 μB in the lone V, the pair at 2.19 Å and the pair at 3.69 Å. r²SCAN tends to overstate moments in metals, but any of them may also have missed its lowest state.", "A guest has lost most of its moment in the pair at 1.92 Å. If a lower state with that moment was missed, the binding there is too weak."]}, "run_times": ["a reference's energy against its size, by r²SCAN in VASP (1 atoms): 75 s on 32 vCPUs (AMD EPYC).", "a reference's energy against its size, by PBEsol in VASP (1 atoms): 38 s on 32 vCPUs (AMD EPYC).", "a reference's energy against its size, by RPBE in VASP (1 atoms): 51 s on 32 vCPUs (AMD EPYC).", "a relaxation by r²SCAN at the quick settings, in VASP, 9 runs (108 to 109 atoms): 2,943 to 46,526 s each on 32 vCPUs (AMD EPYC, Intel Xeon).", "the strained host, for its stiffness, by r²SCAN in VASP, 6 runs (1 atoms): 277 to 505 s each on 32 vCPUs (AMD EPYC, Intel Xeon).", "tests of the perfect cell for a distortion and a moment, by r²SCAN in VASP (108 atoms): 21,090 s on 32 vCPUs (Intel Xeon).", "a single point by r²SCAN at the final settings, and on a denser mesh with its density held, in VASP, 9 runs (108 to 109 atoms): 9,811 to 61,255 s each on 32 vCPUs (AMD EPYC, Intel Xeon).", "a search with the learned potential PET-MAD, 6 runs: 26 to 98 s each on 8 vCPUs (AMD EPYC, Intel Xeon).", "a single point by PBEsol at the final settings, in VASP, 6 runs (108 to 109 atoms): 1,192 to 25,046 s each on 32 vCPUs (AMD EPYC, Intel Xeon).", "a single point by RPBE at the final settings, in VASP, 6 runs (108 to 109 atoms): 1,619 to 13,382 s each on 32 vCPUs (AMD EPYC, Intel Xeon).", "a single point at the final settings, in VASP, with no result as it passed its time limit: 57,604 s on 32 vCPUs (AMD EPYC)."]}